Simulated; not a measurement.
{"formula": "NaSrB5O9", "space_group": "P2_1/c", "property": "effective masses", "method": {"name": "r²SCAN without spin–orbit coupling or phonons, as the bare bands' conductivity masses, averaged over each edge's carriers at 300 K", "program": "The DFT code and BoltzTraP2 26.3.1", "known_error": "We have no test on bands as narrow as its holes', whose masses depend strongly on the functional, and whose real carriers often hop as small polarons, while in our tests the electrons' masses of 12 semiconductors were 8% off HSE06's."}, "notes": ["A carrier's mass is the harmonic mean over directions.", "The distance to the next band is the least at one k-point, among the states within 0.1 eV of the edge.", "A density-of-states mass gives the effective density of states at 300 K, and can lie under the conductivity mass where a band isn't parabolic.", "Coordinates of k are in the reciprocal axes of the conventional cell.", "The remaining notes are on the crystal's structure and ground state.", "The gap in r²SCAN is typically 20 to 30% too narrow, by our tests."], "caution": "Some of these results are doubtful; see the notes after them.", "structure": {"cell": {"a": 6.491, "b": 13.95, "c": 8.04, "beta": 106.77}, "sites": [["Na", "4e", 0.0345, 0.085, 0.3497], ["Sr", "4e", 0.3989, 0.7287, 0.4399], ["B", "4e", 0.0558, 0.1441, 0.8685], ["B", "4e", 0.0867, 0.2479, 0.6243], ["B", "4e", 0.287, 0.5498, 0.7362], ["B", "4e", 0.3395, 0.1125, 0.7291], ["B", "4e", 0.4061, 0.5572, 0.1626], ["O", "4e", 0.0167, 0.726, 0.7549], ["O", "4e", 0.0119, 0.1715, 0.0311], ["O", "4e", 0.0727, 0.5588, 0.7002], ["O", "4e", 0.2496, 0.1916, 0.6003], ["O", "4e", 0.2698, 0.0208, 0.6449], ["O", "4e", 0.2813, 0.1268, 0.8872], ["O", "4e", 0.3323, 0.6469, 0.1433], ["O", "4e", 0.3719, 0.0393, 0.2921], ["O", "4e", 0.4215, 0.6248, 0.7268]], "relaxed_in": "r²SCAN", "starting_structure": "a calculated one from the Materials Project"}, "values": {"electron_mass_mₑ": 0.64, "electron_masses_by_direction_mₑ": {"at 5° from c": 0.53, "along b": 0.63, "at 5° from the normal to the bc plane": 0.83}, "electron_density_of_states_mass_mₑ": 0.64, "effective_density_of_conduction_states_at_300_K_per_cm3": 1.3e+19, "conduction_bottom_at": "Γ", "distance_to_the_next_conduction_band_eV": 0.5, "hole_mass_mₑ": 14, "hole_masses_by_direction_mₑ": {"at 8° from the normal to the bc plane": 11, "along b": 13, "at 8° from c": 21}, "hole_density_of_states_mass_mₑ": 12, "effective_density_of_valence_states_at_300_K_per_cm3": 9.9e+20, "valence_top_at": "near k = (0.11, 0, −0.28)", "distance_to_the_next_valence_band_eV": 0.0}, "ground_state": {"method": "r²SCAN", "program": "dft", "energy_above_hull_meV_per_atom": 0, "magnetic_order": "none"}, "notes_on_the_results": {"notes": ["A check of the slopes at some points suggests that the interpolation makes the holes about 10% too heavy."]}, "run_times": {"this_property": ["r²SCAN single point with band energies, 7 runs (64 atoms, 12 k-points): from 10 s (bands at 1 k-point) to 3.4 min (bands at 320 k-points) on 16 vCPUs (AMD EPYC), summing to 9.7 min.", "BoltzTraP2, band interpolation and Boltzmann transport (64 atoms, 13 bands, 558 irreducible k-points): 27 s on 4 vCPUs (AMD EPYC).", "Together these used 2.6 vCPU-hours."]}}